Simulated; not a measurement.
{"formula": "YOF", "space_group": "P4/nmm", "property": "band gap under pressure", "method": {"name": "r²SCAN, from cells of slightly less and more volume with the shape and atoms relaxed, at 0 K", "program": "dft", "known_error": "In our tests of r²SCAN on nine mostly stiff crystals without moments, the gap's dE/d ln V was on average 1.0 eV from the measured one and its dE/dP 7 meV per GPa, though a soft crystal's error per GPa can be many times that."}, "notes": ["The remaining notes are on the crystal's structure and ground state.", "A crystal with this formula and space group has been made, but this one began from another, predicted structure, and needn't have the same arrangement of atoms.", "The gap in r²SCAN is typically 20 to 30% too narrow, by our tests."], "caution": "Some of these results are doubtful; see the notes after them.", "structure": {"origin_choice": 2, "cell": {"a": 3.866, "c": 5.495}, "sites": [["Y", "2c", 0.25, 0.25, 0.1971], ["O", "2a", 0.75, 0.25, 0], ["F", "2c", 0.25, 0.25, 0.5988]], "relaxed_in": "r²SCAN", "starting_structure": "a guess, made by putting other elements into a known structure and scaling its cell"}, "values": {"gap_slope_with_pressure_meV_per_GPa": -8.1, "gap_slope_with_log_volume_eV": 0.74, "least_direct_gap_slope_with_log_volume_eV": 0.66, "hydrostatic_bulk_modulus_GPa": 91.7}, "ground_state": {"method": "r²SCAN", "program": "dft", "energy_above_hull_meV_per_atom": 114, "band_gap_eV": 5.46, "magnetic_order": "none"}, "notes_on_the_results": {"notes": ["With 2% less and more volume (steps of 0.02 in ln V), and the shape and atoms relaxed, the pressure changes by +1.92 and −1.75 GPa, which is a bulk modulus of 91.7 GPa. Each 1% of volume changes a by 0.46% and c by 0.07%.", "The r²SCAN gap changes by −15 meV when squeezed and by +14 meV when stretched, so dE/d ln V is 0.74 eV and dE/dP is −8.1 meV per GPa.", "The least direct gap changes by −13 meV when squeezed and by +13 meV when stretched, so its dE/d ln V is 0.66 eV and its dE/dP is −7.1 meV per GPa.", "In this method a strain lowers the structure's energy, so it is mechanically unstable, and these results are for it with its symmetry kept.", "A slope of under 1 eV in the volume is within the method's error, so even its sign is unsure.", "The remaining notes are on the crystal's structure and ground state.", "The crystal lies 114 meV per atom above another structure of this formula, a measured one (COD 2106385) in space group R-3m."]}, "run_times": {"this_property": ["r²SCAN relaxation in a fixed cell, 5 runs (6 atoms, 490 k-points): from 7 s (1 step) to 17 s (4 steps) on 4 vCPUs (AMD EPYC), summing to 62 s.", "r²SCAN single point with band energies, 3 runs (6 atoms, bands at 47 k-points): from 6 s (108 k-points) to 7 s (96 k-points) on 4 vCPUs (AMD EPYC), summing to 20 s.", "Together these used 5.5 vCPU-minutes."]}}